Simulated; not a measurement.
{"formula": "Na2Ru(OH)6", "space_group": "P-3", "property": "refractive index and optical absorption", "method": {"name": "r²SCAN+rVV10 by independent particles, moved to HSE06's gap, without excitons, local fields, phonons or spin–orbit coupling", "program": "dft", "known_error": "We have no test on magnets, and in our tests on 54 other crystals with direct gaps over 1.2 eV, it missed the refractive index measured below the gap by 3% on average."}, "notes": ["The onsets share the error of HSE06's gap. In our one test on a magnet of a 4d or 5d metal HSE06's gap was about 2 eV wider than the measured one, and in 44 magnetic insulators of 3d metals it missed by 0.7 eV on average.", "The remaining notes are on the crystal's structure and ground state.", "Without a U, the gap in r²SCAN+rVV10 of a compound with moments on an open d shell can be several times too narrow.", "r²SCAN+rVV10 can choose the wrong magnetic order, or give one to a crystal that really has none."], "caution": "Some of these results are doubtful; see the notes after them.", "structure": {"cell": {"a": 5.801, "c": 4.518}, "sites": [["Na", "2d", "1/3", "2/3", 0.0484], ["Ru", "1a", 0, 0, 0], ["O", "6g", 0.0174, 0.2993, 0.7581], ["H", "6g", 0.1287, 0.3286, 0.5847]], "relaxed_in": "r²SCAN+rVV10", "starting_structure": "a calculated one, made by putting other elements into a structure from the Materials Project or the Crystallography Open Database and relaxing it with the learned potential PET-OMat"}, "values": {"refractive_index_at_long_wavelengths": 1.76, "electronic_permittivity": 3.1, "refractive_index_at_589_nm": 1.81, "refractive_index_at_589_nm_by_polarisation": {"across c": 1.79, "along c": 1.85}, "birefringence_at_long_wavelengths": 0.064, "birefringence_at_589_nm": 0.07, "abbe_number": null, "onset_of_direct_absorption_at_1_per_μm_eV": 2.39, "onset_above_band_gap_eV": 0.11, "onset_of_direct_absorption_at_10_per_μm_eV": 3.73, "direct_absorption_at_589_nm_per_μm": 0, "efficiency_of_an_ideal_solar_cell_0.5_μm_thick_by_direct_absorption_percent": 4.5}, "ground_state": {"method": "r²SCAN+rVV10", "program": "dft", "energy_above_hull_meV_per_atom": 11, "magnetic_order": "antiferromagnetic"}, "notes_on_the_results": {"notes": ["Every transition is moved up by 1.65 eV, which makes the least direct gap 2.30 eV, as in HSE06. That is also its band gap, to within 0.02 eV.", "The transition across r²SCAN+rVV10's least direct gap is forbidden or nearly so: its Kane energy 2|p|²/m is under 0.01 eV. No transition at that point up to 3.0 eV higher has a mean Kane energy of 1 eV.", "Some polarisation reaches 1 per μm at 2.37 eV, but from 2.52 to 3.06 eV none does, and only at 3.71 eV do they all. By axis, it is first reached at 2.38 eV across c and 3.68 eV along c. In between, the strongest absorption falls back to 0.00 per μm, at 2.77 eV.", "Up to 9 eV, the mean ε₂, smoothed by 0.1 eV, has 5 peaks, of which the lowest in energy and the most prominent are 0.74 at 3.8 eV, 3.8 at 5.1 eV, 4.6 at 7.8 eV and 4.8 at 8.4 eV.", "The mean index doesn't rise from 656 nm to 486, where it is 1.80 and 1.79, so it has no Abbe number.", "Sunlight (AM1.5G) offers 9.3 mA/cm² above the band gap of 2.28 eV, of which a film 500 nm thick on a mirror, with no reflection at its front, absorbs 2.5. With only the radiative loss of a perfect absorber with that gap, a film's efficiency would be 4.5%. That is as uncertain as the absorption near the edge.", "The shift exceeds the gap that it corrects, so the strength of the absorption near the edge is uncertain. Where that absorption is strong, the index is uncertain too, even at long wavelengths. In a magnet one shift for all transitions is crude, and those within an ion's own shell, which colour many such crystals, are missing. Local fields would lower the index and the absorption most for light polarised perpendicular to its layers. In our tests on four layered semiconductors, that index less the one within the layers was 0.2 to 0.6 too high, so a large birefringence may be half the real one, and a small one many times too small or of the wrong sign.", "The order of its spins splits polarisations that the given structure makes alike, so the spread of the onsets is unsure, and the birefringence may owe something to that order.", "A weaker band lies below the main absorption, and the onset at 1 per μm may be either's.", "The remaining notes are on the crystal's structure and ground state.", "The ground state leaves out spin–orbit coupling, which is strong on Ru, and can change or remove the moments, and with them the order and any gap."]}, "run_times": {"this_property": ["HSE06 single point with band energies (30 atoms, 36 k-points, bands at 7 k-points, spin-polarised): 2.1 min on 16 vCPUs (Intel Xeon).", "r²SCAN+rVV10 single point with independent-particle optics (30 atoms, 192 k-points, 154 bands, k·p interpolation between the k-points, spin-polarised): 2.6 min on 16 vCPUs (Intel Xeon).", "r²SCAN+rVV10 single point with independent-particle optics (30 atoms, 192 k-points, 1 k-point for the optics, 46 empty bands, spin-polarised): 31 min on 16 vCPUs (Intel Xeon).", "Together these used 9.4 vCPU-hours."]}}